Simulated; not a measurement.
{"step": "TiCpNCl* → TiNCl* + (Cp)*", "abbreviations": {"Cp": "cyclopentadienyl, C5H5"}, "face": "TiN(100)", "about": "Part of a network of reactions for the thermal atomic layer deposition of TiN on itself. The slab was cut from the crystal at rev-vdW-DF2's lattice (a = 4.230 Å), and is 6.4 Å thick, with its lowest 50% of atoms held and N and Ti outermost. In rev-vdW-DF2 it had the lowest surface energy of 6 endings with the film's own formula, of 6 low-index faces that aren't polar, each in its smallest cell. In rev-vdW-DF2's tests of this slab with Cl, CO and an adatom, a finer k-mesh than the energies' moved an energy of adsorption by up to 0.03 eV (1.4%), a wider cell (where the site was the same) by 0.010 eV (0.5%), and more held layers by 0.12 eV (6.2%), where the percentages are of those energies' mean size. Its low work function can bring the program's warning of density in the vacuum, but 7.5 Å more vacuum moved the energies of NH₃, NH₂ and Br by under 0.001 eV (0.1% of their binding). Vibrations are taken on a rigid slab, so by the reduced mass the stretch of a bond to one of its N, other than H's, can be a quarter or more too low.", "method": "Plane-wave PAW DFT in our DFT code. rev-vdW-DF2 made the structures and vibrations, from starts that learned potentials proposed, and r²SCAN+rVV10, optB88-vdW and RPBE are single points on those structures. optB88-vdW is close kin to rev-vdW-DF2, so their agreement shows little, and RPBE has no dispersion, so it binds large fragments too weakly. A star marks what is adsorbed. Each fragment is alone in its cell on a clean face, where a film that grows is crowded and rough. Energies are electronic, with no zero-point energy unless they say so. The slab is Ti48N48, with its lowest 48 atoms held, in a cell of 1.07 nm² by 25 Å, with a dipole correction. Its k-mesh is 2×2 shifted for structures and 3×3 for energies, which are extrapolated from a Gaussian smearing of 0.2 eV. Each energy had a search for lower electronic states. rev-vdW-DF2's also tested for a magnet, and the other methods have spin only where it found one. Wavenumbers are with the slab held still, so by the reduced mass the stretch of a bond to one of its atoms is too low, by up to about half where that atom is much the lighter. Reactants and products are each at their lowest found, and apart, from runs that aren't among those timed here. Atoms count as bonded within 1.22 times the sum of their covalent radii plus 0.1 Å, and hollows of different stacking aren't told apart.", "search": "The learned potential PET-MAD began 32 scans, and refined the lowest, which it also tried at 24 other places. Another learned potential climbed from 32 copies of the lowest tops. DFT tried 1 of the lowest paths, and a lower one may exist. Moves between sites and conformers are taken to be faster than the step. One calculator jumped between all these structures, which is the likely cause of any warning on its trajectory's energy.", "known_errors": ["Against 15 barriers of small molecules on Ru, Rh, Ir and NiAl, derived from measurements (three are those of functionals that match molecular beams, one of them RPBE), the mean absolute error was 0.41 eV (46% of the mean size) in rev-vdW-DF2, 0.50 (55%) in r²SCAN+rVV10, 0.35 (39%) in optB88-vdW and 0.16 (18%) in RPBE. On average rev-vdW-DF2 put the 7 from the gas 0.56 eV (77%) too low, the 5 splittings on the surface 0.29 eV (31%) too low and the 3 recombinations 0.28 eV (22%) too high. In rev-vdW-DF2, 29 differences between them of over 0.2 eV (0.87 on average) were 58% off, and 86% had the right sign. So rev-vdW-DF2 missed our pass mark (0.2 eV and 25%, with differences under 50% off and 85% right in sign). RPBE met it. Trends between faces are barely tested. No measured case had a halogen, a precursor or a large ligand, or was on Mo or a silicide.", "In all 26 whole reactions that were checked against tabulated enthalpies (of metal halides, carbonyls and RuO₄), all four methods put the way from the gaseous precursor to the film too far uphill, by a mean 1.6 to 1.9 eV a molecule (47% to 57% of the mean size). Their spread doesn't show this error, and how it's shared among the steps is unknown.", "A random 162 steps were searched again on PET-MAD alone, about three times as hard and from another seed. In rev-vdW-DF2 its top was over 0.1 eV lower (about 14% of a typical barrier) in 24, and that much higher in 11. Only 10 of the lower ones were converged saddles that lead to the products, and those were at most 0.5 eV lower.", "As a test of the program alone, VASP made r²SCAN+rVV10 single points on the same structures for 1099 steps of smaller fragments without spin. Its barriers differed from our DFT code's by a mean 0.004 eV (0.6% of their mean size), and by at most 0.03."], "outcome": "The top is a saddle that was converged on DFT's forces, with a negative curvature along its mode. DFT relaxations from its two sides gave the structures before and after it. Those could stop at 0.05 eV/Å, so either may be a shelf and no true minimum. It's the highest point of a path of several stages, not all of which DFT followed.", "top_above_the_reactants_eV": {"rev-vdW-DF2": 1.36, "r²SCAN+rVV10": 1.3, "optB88-vdW": 1.29, "RPBE": 1.61, "range": "0.32 eV, 23% of their mean size (0.07 eV without RPBE)"}, "reaction_energy_eV": {"rev-vdW-DF2": 1.34, "r²SCAN+rVV10": 1.26, "optB88-vdW": 1.27, "RPBE": 1.43, "range": "0.17 eV, 13% of their mean size (0.08 eV without RPBE)", "signs": "agree"}, "rates": {"about": "By transition-state theory, at kT/h over the highest in free energy of the top and the two sides, with no tunnelling, diffusion or count of equivalent paths. Where two fragments meet, a constant is per site, and is to be multiplied by both coverages. The adsorbate's atoms vibrate harmonically on a rigid slab, with imaginary modes and those under 50 cm⁻¹ raised to that, which understates the entropy of what is loosely bound.", "°C": [200, 300, 400], "forward": {"rev-vdW-DF2_zero_point_change_to_the_top_eV": -0.08, "rev-vdW-DF2_prefactor_over_the_top_at_300_°C_per_s": "1.4e+13", "log10_rate_constant_per_s": {"rev-vdW-DF2": [-0.6, 1.9, 3.6], "r²SCAN+rVV10": [0.1, 2.4, 4.0], "optB88-vdW": [0.2, 2.5, 4.1], "RPBE": [-3.3, -0.3, 1.7], "range": [3.5, 2.8, 2.4], "range_without_RPBE": [0.8, 0.6, 0.5]}}, "backward": {"rev-vdW-DF2_zero_point_change_to_the_top_eV": -0.01, "rev-vdW-DF2_prefactor_over_the_top_at_300_°C_per_s": "9.4e+11", "log10_rate_constant_per_s": {"rev-vdW-DF2": [11.9, 11.9, 11.9], "r²SCAN+rVV10": [11.7, 11.7, 11.8], "optB88-vdW": [11.9, 11.9, 11.9], "RPBE": [10.2, 10.5, 10.7], "range": [1.7, 1.4, 1.2], "range_without_RPBE": [0.2, 0.2, 0.1]}}}, "in_rev-vdW-DF2": {"apart": {"TiCpNCl*": "Ti to 1 N and 4 Ti; Cl to 1 Ti; N to 1 Ti", "TiNCl*": "Ti to 1 N and 4 Ti; Cl to 1 Ti; N to 1 Ti", "(Cp)*": "C to 1 Ti"}, "along_the_path": {"before": {"eV_against_the_top_on_the_structures_mesh": -0.4, "parting_Ti1–C10_Å": 2.34, "bonded": "Ti to 1 N and 4 Ti; C to 1 Ti; Cl to 1 Ti; N to 1 Ti"}, "top": {"eV_against_the_top_on_the_structures_mesh": 0.0, "parting_Ti1–C10_Å": 3.08, "bonded": "Ti to 1 N and 4 Ti; Cl to 1 Ti; N to 1 Ti"}, "after": {"eV_against_the_top_on_the_structures_mesh": -0.06, "parting_Ti1–C10_Å": 3.61, "bonded": "Ti to 1 N and 4 Ti; C to 1 Ti; Cl to 1 Ti; N to 1 Ti"}}, "at_the_top": {"bonds_to_the_slab_Å": {"Ti1–N(s)": [1.93], "Ti1–Ti(s)": [2.74, 3.0, 3.03, 3.04], "Cl12–Ti(s)": [2.67], "N13–Ti(s)": [1.85]}, "own_bonds_Å": {"C2–C4": 1.42, "C4–C6": 1.42, "C6–C8": 1.41, "C2–C10": 1.44, "C8–C10": 1.43, "Ti1–Cl12": 2.41, "Ti1–N13": 1.78}, "bader_charge_e": -1.01, "bader_charges_e": {"Ti1": 1.5, "C2": -0.15, "C4": -0.12, "C6": -0.1, "C8": -0.11, "C10": -0.19, "Cl12": -0.72, "N13": -1.23}, "work_function_eV": {"clean": 3.17, "with_it": 4.19}, "d_band_centre_of_the_bonded_atoms_when_clean_eV": 0.79, "moment_of_the_cell_μB": 0.94, "largest_move_of_a_slab_atom_Å": 0.41, "wavenumbers_cm-1": "96i 58 71 78 88 123 169 173 208 214 227 266 369 585 586 595 646 700 737 761 779 816 832 860 976 1001 1028 1046 1102 1229 1315 1345 1399 1411 2986 3072 3094 3111 3125", "structure_Å": "Ti1 0.00 0.00 1.96; C2 -0.30 -4.25 2.45; H3 -1.38 -4.35 2.61; C4 0.65 -5.30 2.49; H5 0.41 -6.36 2.59; C6 1.94 -4.72 2.57; H7 2.87 -5.28 2.68; C8 1.81 -3.32 2.58; H9 2.61 -2.60 2.75; C10 0.42 -3.01 2.50; H11 -0.07 -2.11 2.90; Cl12 2.27 0.45 2.62; N13 -1.75 -0.32 2.06; Ti(s) -0.37 2.14 -0.11; Ti(s) 2.24 0.42 -0.06; Ti(s) -2.10 -0.45 0.25; Ti(s) 0.49 -2.20 -0.07; N(s) 0.07 -0.02 0.03"}}, "run_times": ["a search for a fragment's poses with the learned potential PET-MAD (109 atoms): 657 s on 16 vCPUs (Intel Xeon).", "a search for a step's saddles with the learned potential PET-MAD (109 atoms): 2,666 s on 16 vCPUs (Intel Xeon).", "rev-vdW-DF2 search for a saddle and its ends in our DFT code, with the learned potential PET-MAD choosing the steps, 2 runs (109 atoms): 631 to 3,176 s each on 16 vCPUs (Intel Xeon).", "rev-vdW-DF2 relaxation of a slab in our DFT code (96 atoms): 72 s on 16 vCPUs (Intel Xeon).", "rev-vdW-DF2 single point on a slab in our DFT code, with a search for lower electronic states, 2 runs (96 atoms): 53 to 339 s each on 16 vCPUs (AMD EPYC, Intel Xeon).", "r²SCAN+rVV10 single point on a slab in our DFT code, with a search for lower electronic states (96 atoms): 141 s on 16 vCPUs (AMD EPYC).", "optB88-vdW single point on a slab in our DFT code, with a search for lower electronic states (96 atoms): 53 s on 16 vCPUs (AMD EPYC).", "RPBE single point on a slab in our DFT code, with a search for lower electronic states (96 atoms): 125 s on 16 vCPUs (Intel Xeon).", "searches for saddles and their ends with a learned potential, and not DFT (109 atoms): 24 s on one shared H100.", "rev-vdW-DF2 single point on a slab in our DFT code, with a search for lower electronic states (109 atoms): 192 s on 32 vCPUs (AMD EPYC).", "r²SCAN+rVV10 single point on a slab in our DFT code, with a search for lower electronic states (109 atoms): 268 s on 32 vCPUs (AMD EPYC).", "optB88-vdW single point on a slab in our DFT code, with a search for lower electronic states (109 atoms): 504 s on 32 vCPUs (Intel Xeon).", "RPBE single point on a slab in our DFT code, with a search for lower electronic states (109 atoms): 150 s on 32 vCPUs (AMD EPYC).", "rev-vdW-DF2 force constants of an adsorbate by finite differences in our DFT code, 3 runs (109 atoms): 1,113 to 2,103 s each on 16 vCPUs (Intel Xeon)."]}